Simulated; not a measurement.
{"material": "β-Al₁.₅In₀.₅O₃/β-Al₀.₇₅In₀.₂₅GaO₃ on β-Ga₂O₃(001)", "family": "junctions of β-Ga₂O₃'s alloys", "design": {"substrate": "beta-Ga2O3", "face": "001", "first": "beta-Al1.5In0.5O3", "second": "beta-Al0.75In0.25GaO3"}, "junction": "β-Al₁.₅In₀.₅O₃/β-Al₀.₇₅In₀.₂₅GaO₃ on β-Ga₂O₃(001)", "structure": "β-gallia", "substrate": "β-Ga₂O₃", "face": "(001)", "method": {"program": "dft", "version": "0.2.0 for most permittivities and relaxations of superlattices", "settings": "PAW at 520 eV. Each layer is relaxed in r²SCAN as a strained bulk crystal. Its band edges are those of a dielectric-dependent hybrid, which is PBE0 with its share of exact exchange set once to the inverse of the layer's electronic permittivity in r²SCAN. r²SCAN adds the shifts from a finer k-mesh and from spin–orbit coupling. The potentials at the atoms of an r²SCAN superlattice line up the two layers, whose middles are held while the interfaces relax, and the barriers are the mean of its two interfaces'."}, "check_against_measurements": {"summary": "The barrier for electrons was compared with 10 measured junctions of β-(Al,Ga)₂O₃ on β-Ga₂O₃ (Bhuiyan et al., 2020, 2021 and 2023; Wakabayashi et al., 2018), each a valence offset from photoemission plus measured gaps, with up to 52% Al, which was rounded to eighths. Its mean error was 0.07 eV in a value and 0.12 eV in a change between two junctions, but nine of the ten come from one laboratory and are uncertain by 0.15 to 0.2 eV, and four are on (100), which isn't offered here since its calculated value depends by up to 0.2 eV on where the alloy's cell is cut. The barrier for holes, on which the type of alignment rests, failed its check, and the face's effect, alloys with In or more Al, other substrates and the gaps are unchecked.", "properties": {"barrier for electrons": {"bar": "met", "least_change_taken_as_resolved": "0.2 eV"}}, "failed": {"barrier for holes": "an error in a change of 0.133 eV, against a bar of 0.06 and 0.125 for predicting no change"}}, "warnings": "An alloy is one small ordered cell, the interfaces are undoped, and the atoms don't vibrate. Whether a layer could be grown, or would relax its strain, separate or take another structure, is untested.", "definitions": "The barrier for electrons is the second layer's conduction edge less the first's, and that for holes is the first's valence edge less the second's. Of the four methods, the last is the result, and the only one that the check against measurements speaks of. The substrate only sets the lattice in the plane. Strain is positive under tension, against a lattice that in an alloy is interpolated linearly between calculated ones.", "barriers_from_the_first_layer_into_the_second_eV": {"r²SCAN": {"electrons": -0.389, "holes": -0.003}, "HSE06": {"electrons": -0.318, "holes": -0.03}, "dielectric-dependent hybrid": {"electrons": -0.401, "holes": -0.209}, "that hybrid with spin–orbit coupling": {"electrons": -0.401, "holes": -0.21}}, "calculated_alignment": "straddling (type I)", "layers": [{"material": "β-Al₁.₅In₀.₅O₃", "is_an_ordered_model_of_an_alloy": true, "strains_along_the_cell_vectors_in_the_plane_percent": [-0.24, 0.13], "principal_strains_in_the_plane_percent": [-0.24, 0.13], "strain_along_the_growth_percent": 0.71, "mean_bonds_A": {"In–O": 2.14, "Al–O": 1.969, "Al–O in tetrahedra": 1.774}, "electronic_permittivity_r2scan": 3.22, "share_of_exact_exchange": 0.311, "orbitals_of_the_edges_r2scan": {"valence": {"O 2p": 0.969, "Al 3p": 0.02}, "conduction": {"O 2s": 0.283, "O 2p": 0.092, "In 5s": 0.323, "In 5p": 0.02, "Al 3s": 0.275, "Al 3p": 0.008}}, "gap_eV": {"r²SCAN": 3.691, "HSE06": 4.75, "dielectric-dependent hybrid": 6.106, "that hybrid with spin–orbit coupling": 6.107}, "structure_before_relaxing_A": {"symbols": ["O", "O", "O", "O", "O", "O", "O", "O", "O", "O", "O", "O", "In", "Al", "In", "Al", "Al", "Al", "Al", "Al"], "cell": [[12.254, 0.0, 0.0], [0.0, 3.039, 0.0], [-1.300396, 0.0, 5.625467]], "positions": [[1.878866, 0.0, 0.618801], [8.005866, 1.5195, 0.618801], [5.743782, 0.0, 1.445745], [11.870782, 1.5195, 1.445745], [9.565785, 0.0, 2.458329], [3.438785, 1.5195, 2.458329], [1.387819, 0.0, 3.167138], [7.514819, 1.5195, 3.167138], [5.209822, 0.0, 4.179722], [-0.917178, 1.5195, 4.179722], [9.074737, 0.0, 5.006666], [2.947737, 1.5195, 5.006666], [7.679316, 0.0, 1.766397], [1.552316, 1.5195, 1.766397], [3.274288, 0.0, 3.859071], [9.401288, 1.5195, 3.859071], [10.884559, 0.0, 1.153221], [4.757559, 1.5195, 1.153221], [0.069045, 0.0, 4.472247], [6.196045, 1.5195, 4.472247]]}, "structure_after_relaxing_A": {"symbols": ["O", "O", "O", "O", "O", "O", "O", "O", "O", "O", "O", "O", "In", "Al", "In", "Al", "Al", "Al", "Al", "Al"], "cell": [[12.254, 0.0, 0.0], [0.0, 3.039, 0.0], [-1.246663, 0.0, 5.663421]], "positions": [[1.683482, 0.0, 0.548775], [8.047202, 1.5195, 0.525741], [5.556255, 0.0, 1.445821], [11.84022, 1.5195, 1.429477], [9.773254, 0.0, 2.567718], [3.308078, 1.5195, 2.236022], [1.234083, 0.0, 3.095703], [7.699259, 1.5195, 3.427398], [5.451082, 0.0, 4.217599], [-0.832883, 1.5195, 4.233943], [9.323855, 0.0, 5.114646], [2.960135, 1.5195, 5.13768], [7.696657, 0.0, 1.880711], [1.418769, 1.5195, 1.678308], [3.31068, 0.0, 3.78271], [9.588568, 1.5195, 3.985113], [10.962471, 0.0, 1.193935], [4.691113, 1.5195, 1.126756], [0.044866, 0.0, 4.469486], [6.316225, 1.5195, 4.536665]]}}, {"material": "β-Al₀.₇₅In₀.₂₅GaO₃", "is_an_ordered_model_of_an_alloy": true, "strains_along_the_cell_vectors_in_the_plane_percent": [-0.11, 0.07], "principal_strains_in_the_plane_percent": [-0.11, 0.07], "strain_along_the_growth_percent": 0.21, "mean_bonds_A": {"In–O": 2.134, "Al–O": 1.952, "Ga–O in tetrahedra": 1.848}, "electronic_permittivity_r2scan": 3.5, "share_of_exact_exchange": 0.286, "orbitals_of_the_edges_r2scan": {"valence": {"O 2p": 0.982, "Ga 3d": 0.009}, "conduction": {"O 2s": 0.293, "O 2p": 0.071, "In 5s": 0.152, "Al 3s": 0.125, "Ga 4s": 0.345, "Ga 4p": 0.008}}, "gap_eV": {"r²SCAN": 3.299, "HSE06": 4.403, "dielectric-dependent hybrid": 5.495, "that hybrid with spin–orbit coupling": 5.496}, "structure_before_relaxing_A": {"symbols": ["O", "O", "O", "O", "O", "O", "O", "O", "O", "O", "O", "O", "In", "Al", "Al", "Al", "Ga", "Ga", "Ga", "Ga"], "cell": [[12.254, 0.0, 0.0], [0.0, 3.039, 0.0], [-1.343293, 0.0, 5.632885]], "positions": [[1.874148, 0.0, 0.619617], [8.001148, 1.5195, 0.619617], [5.732758, 0.0, 1.447651], [11.859758, 1.5195, 1.447651], [9.547039, 0.0, 2.461571], [3.420039, 1.5195, 2.461571], [1.363668, 0.0, 3.171314], [7.490668, 1.5195, 3.171314], [5.177949, 0.0, 4.185233], [-0.949051, 1.5195, 4.185233], [9.036559, 0.0, 5.013267], [2.909559, 1.5195, 5.013267], [7.665846, 0.0, 1.768726], [1.538846, 1.5195, 1.768726], [3.244861, 0.0, 3.864159], [9.371861, 1.5195, 3.864159], [10.875765, 0.0, 1.154741], [4.748765, 1.5195, 1.154741], [0.034942, 0.0, 4.478143], [6.161942, 1.5195, 4.478143]]}, "structure_after_relaxing_A": {"symbols": ["O", "O", "O", "O", "O", "O", "O", "O", "O", "O", "O", "O", "In", "Al", "Al", "Al", "Ga", "Ga", "Ga", "Ga"], "cell": [[12.254, 0.0, 0.0], [0.0, 3.039, 0.0], [-1.369982, 0.0, 5.64398]], "positions": [[1.860634, -0.0, 0.684577], [8.053417, 1.5195, 0.452719], [5.545358, 0.0, 1.35863], [11.956589, 1.5195, 1.500526], [9.674796, -0.0, 2.593518], [3.307702, 1.5195, 2.451292], [1.361342, 0.0, 3.170781], [7.562105, 1.5195, 3.339282], [5.035509, 0.0, 4.094743], [-0.94252, 1.5195, 4.248225], [9.186538, 0.0, 5.064156], [2.862041, 1.5195, 4.898845], [7.629882, -0.0, 1.793248], [1.511179, 1.5195, 1.809428], [3.173272, 0.0, 3.794444], [9.465097, 1.5195, 3.966608], [10.953146, -0.0, 1.218955], [4.554467, 1.5195, 1.057027], [0.052986, -0.0, 4.530886], [6.03664, 1.5195, 4.411907]]}}], "superlattice": {"thicknesses_A": {"β-Al₀.₇₅In₀.₂₅GaO₃": 14.1, "β-Al₁.₅In₀.₅O₃": 14.2}, "atoms_held": [1, 4, 7, 10, 13, 16, 19, 21, 23, 25, 26, 28, 31, 34, 37, 39, 41, 44, 46, 48, 51, 53, 54, 56, 58, 60, 63, 66, 69, 72, 75, 78, 80, 82, 85, 88, 91, 93, 95, 98], "structure_before_relaxing_A": {"symbols": ["O", "O", "O", "O", "O", "O", "O", "O", "O", "O", "O", "O", "O", "O", "O", "O", "O", "O", "O", "O", "O", "O", "O", "O", "O", "O", "O", "O", "O", "O", "In", "In", "In", "Al", "Al", "Al", "Al", "Al", "Al", "Al", "Ga", "Ga", "Ga", "Ga", "Ga", "Ga", "Ga", "Ga", "Ga", "Ga", "O", "O", "O", "O", "O", "O", "O", "O", "O", "O", "O", "O", "O", "O", "O", "O", "O", "O", "O", "O", "O", "O", "O", "O", "O", "O", "O", "O", "O", "O", "In", "In", "Al", "Al", "In", "In", "In", "Al", "Al", "Al", "Al", "Al", "Al", "Al", "Al", "Al", "Al", "Al", "Al", "Al"], "cell": [[12.254, 0.0, 0.0], [0.0, 3.039, 0.0], [5.712387, 0.0, 28.268502]], "positions": [[1.860634, 0.0, 0.684577], [12.744652, 0.0, 6.328557], [11.37467, 0.0, 11.972537], [8.053417, 1.5195, 0.452719], [6.683435, 1.5195, 6.096699], [5.313453, 1.5195, 11.740679], [5.545358, 0.0, 1.35863], [4.175376, 0.0, 7.00261], [2.805394, 0.0, 12.64659], [11.956589, 1.5195, 1.500526], [10.586607, 1.5195, 7.144506], [9.216625, 1.5195, 12.788486], [9.674796, 0.0, 2.593518], [8.304814, 0.0, 8.237498], [6.934832, 0.0, 13.881478], [3.307702, 1.5195, 2.451292], [1.93772, 1.5195, 8.095272], [12.821738, 1.5195, 13.739252], [1.361342, 0.0, 3.170781], [12.24536, 0.0, 8.814761], [7.562105, 1.5195, 3.339282], [6.192123, 1.5195, 8.983262], [5.035509, 0.0, 4.094743], [3.665527, 0.0, 9.738723], [11.31148, 1.5195, 4.248225], [9.941498, 1.5195, 9.892205], [9.186538, 0.0, 5.064156], [7.816556, 0.0, 10.708136], [2.862041, 1.5195, 4.898845], [13.746059, 1.5195, 10.542825], [7.629882, 0.0, 1.793248], [6.2599, 0.0, 7.437228], [4.889918, 0.0, 13.081208], [1.511179, 1.5195, 1.809428], [12.395197, 1.5195, 7.453408], [11.025215, 1.5195, 13.097388], [3.173272, 0.0, 3.794444], [14.05729, 0.0, 9.438424], [9.465097, 1.5195, 3.966608], [8.095115, 1.5195, 9.610588], [10.953146, 0.0, 1.218955], [9.583164, 0.0, 6.862935], [8.213182, 0.0, 12.506915], [4.554467, 1.5195, 1.057027], [3.184485, 1.5195, 6.701007], [14.068503, 1.5195, 12.344987], [12.306986, 0.0, 4.530886], [10.937004, 0.0, 10.174866], [6.03664, 1.5195, 4.411907], [4.666658, 1.5195, 10.055887], [9.889195, 0.0, 17.490436], [8.642532, 0.0, 23.153857], [3.998915, 1.5195, 17.467402], [15.006252, 1.5195, 23.130823], [13.761968, 0.0, 18.387482], [12.515305, 0.0, 24.050903], [7.791933, 1.5195, 18.371138], [6.54527, 1.5195, 24.034559], [5.724967, 0.0, 19.509379], [16.732304, 0.0, 25.1728], [11.513791, 1.5195, 19.177683], [10.267128, 1.5195, 24.841104], [10.686459, 0.0, 14.373943], [9.439796, 0.0, 20.037364], [8.193133, 0.0, 25.700785], [4.897635, 1.5195, 14.705638], [15.904972, 1.5195, 20.369059], [14.658309, 1.5195, 26.03248], [14.903458, 0.0, 15.495839], [13.656795, 0.0, 21.15926], [12.410132, 0.0, 26.822681], [8.619493, 1.5195, 15.512183], [7.37283, 1.5195, 21.175604], [6.126167, 1.5195, 26.839025], [6.522231, 0.0, 16.392886], [5.275568, 0.0, 22.056307], [16.282905, 0.0, 27.719728], [12.412511, 1.5195, 16.41592], [11.165848, 1.5195, 22.079341], [9.919185, 1.5195, 27.742762], [15.90237, 0.0, 18.822372], [14.655707, 0.0, 24.485793], [9.624482, 1.5195, 18.619969], [8.377819, 1.5195, 24.28339], [12.763056, 0.0, 15.06095], [11.516393, 0.0, 20.724371], [10.26973, 0.0, 26.387792], [6.786944, 1.5195, 15.263353], [5.540281, 1.5195, 20.926774], [16.547618, 1.5195, 26.590195], [6.914184, 0.0, 18.135596], [5.667521, 0.0, 23.799017], [12.896826, 1.5195, 18.068417], [11.650163, 1.5195, 23.731838], [9.497242, 0.0, 15.747726], [8.250579, 0.0, 21.411147], [7.003916, 0.0, 27.074568], [3.514601, 1.5195, 15.814905], [14.521938, 1.5195, 21.478326], [13.275275, 1.5195, 27.141747]]}, "structure_after_relaxing_A": {"symbols": ["O", "O", "O", "O", "O", "O", "O", "O", "O", "O", "O", "O", "O", "O", "O", "O", "O", "O", "O", "O", "O", "O", "O", "O", "O", "O", "O", "O", "O", "O", "In", "In", "In", "Al", "Al", "Al", "Al", "Al", "Al", "Al", "Ga", "Ga", "Ga", "Ga", "Ga", "Ga", "Ga", "Ga", "Ga", "Ga", "O", "O", "O", "O", "O", "O", "O", "O", "O", "O", "O", "O", "O", "O", "O", "O", "O", "O", "O", "O", "O", "O", "O", "O", "O", "O", "O", "O", "O", "O", "In", "In", "Al", "Al", "In", "In", "In", "Al", "Al", "Al", "Al", "Al", "Al", "Al", "Al", "Al", "Al", "Al", "Al", "Al"], "cell": [[12.254, 0.0, 0.0], [0.0, 3.039, 0.0], [5.712387, 0.0, 28.268502]], "positions": [[1.753149, 0.0, 0.604813], [12.744652, 0.0, 6.328557], [11.323985, -0.0, 11.955465], [8.127934, 1.5195, 0.488039], [6.683435, 1.5195, 6.096699], [5.286523, 1.5195, 11.770574], [5.596877, -0.0, 1.387989], [4.175376, 0.0, 7.00261], [2.833723, -0.0, 12.691174], [11.920075, 1.5195, 1.5139], [10.586607, 1.5195, 7.144506], [9.174732, 1.5195, 12.73373], [9.690098, -0.0, 2.612906], [8.304814, 0.0, 8.237498], [6.96739, -0.0, 13.898999], [3.275159, 1.5195, 2.451681], [1.93772, 1.5195, 8.095272], [12.809389, 1.5195, 13.590141], [1.347812, 0.0, 3.156698], [12.24536, 0.0, 8.814761], [7.567319, 1.5195, 3.353469], [6.192123, 1.5195, 8.983262], [5.024606, 0.0, 4.085507], [3.665527, 0.0, 9.738723], [11.311879, 1.5195, 4.268881], [9.941498, 1.5195, 9.892205], [9.186538, 0.0, 5.064156], [7.789428, 0.0, 10.690959], [2.862041, 1.5195, 4.898845], [13.759482, 1.5195, 10.529595], [7.673143, -0.0, 1.818368], [6.2599, 0.0, 7.437228], [4.926979, -0.0, 13.136269], [1.481856, 1.5195, 1.744841], [12.395197, 1.5195, 7.453408], [10.963893, 1.5195, 13.062812], [3.140325, -0.0, 3.796957], [14.05729, 0.0, 9.438424], [9.477969, 1.5195, 3.976511], [8.095115, 1.5195, 9.610588], [10.940192, 0.0, 1.206039], [9.583164, 0.0, 6.862935], [8.189046, 0.0, 12.484831], [4.593839, 1.5195, 1.167345], [3.184485, 1.5195, 6.701007], [14.134432, 1.5195, 12.299321], [12.306986, 0.0, 4.530886], [10.927945, 0.0, 10.162584], [6.03664, 1.5195, 4.411907], [4.675068, 1.5195, 10.06592], [9.89202, -0.0, 17.502274], [8.642532, 0.0, 23.153857], [4.016899, 1.5195, 17.473014], [15.006252, 1.5195, 23.130823], [13.761968, 0.0, 18.387482], [12.515411, 0.0, 24.049313], [7.791933, 1.5195, 18.371138], [6.540105, 1.5195, 24.036392], [5.724967, 0.0, 19.509379], [16.743887, 0.0, 25.172349], [11.513791, 1.5195, 19.177683], [10.272017, 1.5195, 24.844559], [10.736592, -0.0, 14.433148], [9.439796, 0.0, 20.037364], [8.189072, 0.0, 25.69155], [4.923731, 1.5195, 14.695272], [15.904972, 1.5195, 20.369059], [14.66144, 1.5195, 26.008838], [14.948435, 0.0, 15.504823], [13.656795, 0.0, 21.15926], [12.40657, -0.0, 26.829436], [8.630347, 1.5195, 15.519496], [7.37283, 1.5195, 21.175604], [6.159158, 1.5195, 26.885012], [6.519809, -0.0, 16.40999], [5.275568, 0.0, 22.056307], [16.286772, 0.0, 27.665667], [12.419868, 1.5195, 16.440003], [11.165848, 1.5195, 22.079341], [9.77729, 1.5195, 27.70751], [15.90237, 0.0, 18.822372], [14.653941, 0.0, 24.480331], [9.624482, 1.5195, 18.619969], [8.373392, 1.5195, 24.292021], [12.829432, -0.0, 15.11173], [11.516393, 0.0, 20.724371], [10.270176, -0.0, 26.389118], [6.791009, 1.5195, 15.289875], [5.540281, 1.5195, 20.926774], [16.581187, 1.5195, 26.561443], [6.915, -0.0, 18.147459], [5.667521, 0.0, 23.799017], [12.900606, 1.5195, 18.085368], [11.650163, 1.5195, 23.731838], [9.512672, -0.0, 15.764207], [8.250579, 0.0, 21.411147], [7.053815, -0.0, 27.119258], [3.556069, 1.5195, 15.812905], [14.521938, 1.5195, 21.478326], [13.289738, 1.5195, 27.128237]]}}, "run_times": ["r²SCAN relaxation of a strained layer in the DFT code, 2 runs (20 atoms): 19 to 32 s each on 16 vCPUs (AMD EPYC).", "r²SCAN bands and permittivity of a strained layer in the DFT code, 2 runs (20 atoms): 79 to 83 s each on 16 vCPUs (AMD EPYC, Intel Xeon).", "r²SCAN, HSE06, dielectric-dependent hybrid and spin–orbit levels of a strained layer in the DFT code, 2 runs (20 atoms): 45 to 87 s each on 16 vCPUs (AMD EPYC).", "r²SCAN relaxation of the superlattice (100 atoms): 64 s on 16 vCPUs (AMD EPYC)."]}